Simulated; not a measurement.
{"formula": "PbAuF5", "space_group": "C2/c", "property": "Bader charges", "method": {"name": "r²SCAN+rVV10, with Bader's analysis of the density", "program": "our DFT code", "known_error": "In our tests on over 100 crystals, our DFT code's and VASP's mean charges of an element differed by 0.01 e in the median, and by about 0.3 e at most, in perchlorates, where our DFT code's match a calculation with all the electrons."}, "notes": ["Sites are numbered by element in the order of the structure's list, and are given only where an element's atoms differ by 0.05 e or more.", "A Bader charge is not an oxidation state: in a salt it's usually smaller, and in an alloy it also counts how the atoms share the space.", "Our own script averages the atoms' charges, and gives any maximum of the density on a bond between two like atoms of a non-metal or metalloid to those atoms.", "The values leave out spin–orbit coupling.", "The remaining notes are on the crystal's structure and ground state.", "In our tests on compounds of Rh, Ir, Pd, Pt or Au with oxygen or a halogen, the gap in r²SCAN+rVV10 was typically 30 to 50% narrower than HSE06's, which may itself be too wide."], "structure": {"cell": {"a": 7.277, "b": 10.111, "c": 6.421, "beta": 100.1}, "sites": [["Pb", "4e", 0, 0.3453, 0.25], ["Au", "4a", 0, 0, 0], ["F", "4b", 0, 0.5, 0], ["F", "8f", 0.1813, 0.1225, 0.146], ["F", "8f", 0.1514, 0.149, 0.6162]], "relaxed_in": "r²SCAN+rVV10", "starting_structure": "a calculated one from the Alexandria database"}, "values": {"mean_charges_e": {"Pb": 1.65, "Au": 1.5, "F": -0.63}, "charges_of_unlike_sites_e": {"F1": -0.76, "F2": -0.59, "F3": -0.61}, "mean_basin_volumes_Å3": {"Pb": 22.2, "Au": 16.4, "F": 15.2}}, "ground_state": {"method": "r²SCAN+rVV10", "program": "our DFT code", "energy_above_hull_meV_per_atom": 41, "magnetic_order": "none"}, "run_times": {"this_property": ["Our DFT code, r²SCAN+rVV10 single point with Bader charges (14 atoms, 180 k-points): 13 s on 16 vCPUs (Intel Xeon)."]}}